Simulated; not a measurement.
{"series": "In on Zn in MgZnO₂", "what_changes": "the dopant's concentration, and with it the shape of its ordered array", "about": "These values are gathered from the members' own records, and the series may have further members that aren't given here. A pair of members is compared in the methods that have both. The methods disagree on it if two put it in opposite orders, each by more than any stated margin, and it's otherwise too close to tell if one is within that margin. Signs are counted likewise. A percentage is null where the mean size is within the margin. Agreement between methods doesn't show that they're right.", "quantities": [{"quantity": "free electrons for each dopant, with holes negative", "methods_and_checks": ["Plane-wave PAW calculations in VASP 6.6.1 (our patched build) of ordered supercells with the undoped lattice, on r²SCAN's structures (with rVV10 in a layered host), with no spin–orbit coupling. Our own script unfolds their bands onto the host's."], "members": [{"member": "3.12% of the Zn sites (6.6×10²⁰ cm⁻³)", "r²SCAN": 1.0, "TASK": 1.0, "LAK": 1.0}, {"member": "6.25% of the Zn sites (1.3×10²¹ cm⁻³)", "note": "In TASK it mixes so much with the band that its mass is rough.", "HSE06": 1.0, "r²SCAN": 1.0, "TASK": 1.0, "LAK": 1.0}, {"member": "12.5% of the Zn sites (2.6×10²¹ cm⁻³)", "note": "In HSE06, r²SCAN, TASK and LAK its effect on the Fermi level is uncertain. In TASK it mixes so much with the band that its mass is rough.", "HSE06": 1.0, "r²SCAN": 1.0, "TASK": 1.0, "LAK": 1.0}], "agreement": {"margin": 0.15, "all methods": {"on_each_member's_sign": {"agree": 3, "disagree": 0}, "on_each_pair's_order": {"agree": 0, "disagree": 0, "too_close_to_tell": 3}}, "TASK against r²SCAN": {"on_each_member's_sign": {"agree": 3, "disagree": 0}, "on_each_pair's_order": {"agree": 0, "disagree": 0, "too_close_to_tell": 3}, "mean_difference": 0.0, "mean_absolute_difference_as_percent_of_the_mean_size": 0.0, "mean_absolute_difference_in_changes_between_members_as_percent_of_their_mean_size": null}, "LAK against r²SCAN": {"on_each_member's_sign": {"agree": 3, "disagree": 0}, "on_each_pair's_order": {"agree": 0, "disagree": 0, "too_close_to_tell": 3}, "mean_difference": 0.0, "mean_absolute_difference_as_percent_of_the_mean_size": 0.0, "mean_absolute_difference_in_changes_between_members_as_percent_of_their_mean_size": null}, "HSE06 against r²SCAN": {"on_each_member's_sign": {"agree": 2, "disagree": 0}, "on_each_pair's_order": {"agree": 0, "disagree": 0, "too_close_to_tell": 1}, "mean_difference": 0.0, "mean_absolute_difference_as_percent_of_the_mean_size": 0.0, "mean_absolute_difference_in_changes_between_members_as_percent_of_their_mean_size": null}}}, {"quantity": "the change in the gap between the host's band edges, at the undoped lattice, in eV", "methods_and_checks": ["Plane-wave PAW calculations in VASP 6.6.1 (our patched build) of ordered supercells with the undoped lattice, on r²SCAN's structures (with rVV10 in a layered host), with no spin–orbit coupling. Our own script unfolds their bands onto the host's. None of these functionals has the carriers' dynamical screening, which narrows a real doped crystal's gap, and only the hybrid has part of their exchange. The gap's narrowing by carriers missed our check: for Si in β-Ga₂O₃ and Zn in GaAs, HSE06 gave only about 12% of that inferred from measurements, and the meta-GGAs about 5%. For 11 isovalent dopants in tetrahedral hosts and In₂O₃, HSE06's change of gap, with the lattice free, always had the measured sign, and a median error of 0.02 eV, or 18% (15 to 34% in the meta-GGAs). It missed our check on the differences between one host's dopants. The array's shape matters. For 147 dopants in two shapes of cell, scaled to one concentration, r²SCAN's change of gap differed by a median of 0.012 eV (28% of it), and for one in ten by over 0.04 eV, or more than its own size. The edges are the host's own, at Γ and at Γ, and each is the mean of any states that the dopant splits, at one k-point of the cell. Its own states, a split-off one or another valley may lie further into the gap."], "members": [{"member": "3.12% of the Zn sites (6.6×10²⁰ cm⁻³)", "r²SCAN": -0.124, "TASK": -0.191, "LAK": -0.119}, {"member": "6.25% of the Zn sites (1.3×10²¹ cm⁻³)", "note": "In TASK it mixes so much with the band that its mass is rough.", "HSE06": -0.329, "r²SCAN": -0.19, "TASK": -0.297, "LAK": -0.179}, {"member": "12.5% of the Zn sites (2.6×10²¹ cm⁻³)", "note": "In HSE06, r²SCAN, TASK and LAK its effect on the Fermi level is uncertain. In TASK it mixes so much with the band that its mass is rough.", "HSE06": -0.546, "r²SCAN": -0.296, "TASK": -0.482, "LAK": -0.277}], "agreement": {"margin": 0.01, "all methods": {"on_each_member's_sign": {"agree": 3, "disagree": 0}, "on_each_pair's_order": {"agree": 3, "disagree": 0}}, "TASK against r²SCAN": {"on_each_member's_sign": {"agree": 3, "disagree": 0}, "on_each_pair's_order": {"agree": 3, "disagree": 0}, "mean_difference": -0.12, "mean_absolute_difference_as_percent_of_the_mean_size": 59.0, "mean_absolute_difference_in_changes_between_members_as_percent_of_their_mean_size": 69.2}, "LAK against r²SCAN": {"on_each_member's_sign": {"agree": 3, "disagree": 0}, "on_each_pair's_order": {"agree": 3, "disagree": 0}, "mean_difference": 0.0117, "mean_absolute_difference_as_percent_of_the_mean_size": 5.7, "mean_absolute_difference_in_changes_between_members_as_percent_of_their_mean_size": 8.1}, "HSE06 against r²SCAN": {"on_each_member's_sign": {"agree": 2, "disagree": 0}, "on_each_pair's_order": {"agree": 1, "disagree": 0}, "mean_difference": -0.195, "mean_absolute_difference_as_percent_of_the_mean_size": 80.0, "mean_absolute_difference_in_changes_between_members_as_percent_of_their_mean_size": 104.7}}}, {"quantity": "the change in the gap once the lattice is free, in eV", "methods_and_checks": ["Plane-wave PAW calculations in VASP 6.6.1 (our patched build) of ordered supercells with the undoped lattice, on r²SCAN's structures (with rVV10 in a layered host), with no spin–orbit coupling. Our own script unfolds their bands onto the host's. None of these functionals has the carriers' dynamical screening, which narrows a real doped crystal's gap, and only the hybrid has part of their exchange. The gap's narrowing by carriers missed our check: for Si in β-Ga₂O₃ and Zn in GaAs, HSE06 gave only about 12% of that inferred from measurements, and the meta-GGAs about 5%. For 11 isovalent dopants in tetrahedral hosts and In₂O₃, HSE06's change of gap, with the lattice free, always had the measured sign, and a median error of 0.02 eV, or 18% (15 to 34% in the meta-GGAs). It missed our check on the differences between one host's dopants. The array's shape matters. For 147 dopants in two shapes of cell, scaled to one concentration, r²SCAN's change of gap differed by a median of 0.012 eV (28% of it), and for one in ten by over 0.04 eV, or more than its own size. The edges are the host's own, at Γ and at Γ, and each is the mean of any states that the dopant splits, at one k-point of the cell. Its own states, a split-off one or another valley may lie further into the gap. To that is added the undoped host's change of gap, in r²SCAN, under the strain that would free the doped cell."], "members": [{"member": "3.12% of the Zn sites (6.6×10²⁰ cm⁻³)", "r²SCAN": -0.148, "TASK": -0.214, "LAK": -0.142}, {"member": "6.25% of the Zn sites (1.3×10²¹ cm⁻³)", "note": "In TASK it mixes so much with the band that its mass is rough.", "HSE06": -0.374, "r²SCAN": -0.236, "TASK": -0.343, "LAK": -0.224}, {"member": "12.5% of the Zn sites (2.6×10²¹ cm⁻³)", "note": "In HSE06, r²SCAN, TASK and LAK its effect on the Fermi level is uncertain. In TASK it mixes so much with the band that its mass is rough.", "HSE06": -0.639, "r²SCAN": -0.389, "TASK": -0.575, "LAK": -0.37}], "agreement": {"margin": 0.01, "all methods": {"on_each_member's_sign": {"agree": 3, "disagree": 0}, "on_each_pair's_order": {"agree": 3, "disagree": 0}}, "TASK against r²SCAN": {"on_each_member's_sign": {"agree": 3, "disagree": 0}, "on_each_pair's_order": {"agree": 3, "disagree": 0}, "mean_difference": -0.12, "mean_absolute_difference_as_percent_of_the_mean_size": 46.4, "mean_absolute_difference_in_changes_between_members_as_percent_of_their_mean_size": 49.8}, "LAK against r²SCAN": {"on_each_member's_sign": {"agree": 3, "disagree": 0}, "on_each_pair's_order": {"agree": 3, "disagree": 0}, "mean_difference": 0.0123, "mean_absolute_difference_as_percent_of_the_mean_size": 4.8, "mean_absolute_difference_in_changes_between_members_as_percent_of_their_mean_size": 5.4}, "HSE06 against r²SCAN": {"on_each_member's_sign": {"agree": 2, "disagree": 0}, "on_each_pair's_order": {"agree": 1, "disagree": 0}, "mean_difference": -0.194, "mean_absolute_difference_as_percent_of_the_mean_size": 62.1, "mean_absolute_difference_in_changes_between_members_as_percent_of_their_mean_size": 73.2}}}, {"quantity": "the Fermi level's depth into the conduction band, in eV", "methods_and_checks": ["Plane-wave PAW calculations in VASP 6.6.1 (our patched build) of ordered supercells with the undoped lattice, on r²SCAN's structures (with rVV10 in a layered host), with no spin–orbit coupling. Our own script unfolds their bands onto the host's. The rise of the absorption edge, or of the Fermi level over the valence edge, missed our check: for 10 donors in oxides and GaN, HSE06's was always above the measured one, by a median of 0.24 eV, or 82%, and the meta-GGAs' by 0.23 to 0.29 eV. It had the right order in 39 of the 41 pairs of one lab's samples that differ by over 0.05 eV. Between two shapes of cell, for 120 donors and acceptors in r²SCAN, the dopant's effect on the Fermi level differed by a median of 0.006 eV (2% of its depth), and for one in ten by over 0.04 eV (9%). Its effect on the mass differed by under 4% of the mass for nine in ten."], "members": [{"member": "3.12% of the Zn sites (6.6×10²⁰ cm⁻³)", "r²SCAN": 0.697, "TASK": 0.594, "LAK": 0.683}, {"member": "6.25% of the Zn sites (1.3×10²¹ cm⁻³)", "note": "In TASK it mixes so much with the band that its mass is rough.", "HSE06": 1.033, "r²SCAN": 1.003, "TASK": 0.873, "LAK": 0.989}, {"member": "12.5% of the Zn sites (2.6×10²¹ cm⁻³)", "note": "In HSE06, r²SCAN, TASK and LAK its effect on the Fermi level is uncertain. In TASK it mixes so much with the band that its mass is rough.", "HSE06": 1.502, "r²SCAN": 1.408, "TASK": 1.246, "LAK": 1.398}], "agreement": {"margin": 0.03, "all methods": {"on_each_member's_sign": {"agree": 3, "disagree": 0}, "on_each_pair's_order": {"agree": 3, "disagree": 0}}, "TASK against r²SCAN": {"on_each_member's_sign": {"agree": 3, "disagree": 0}, "on_each_pair's_order": {"agree": 3, "disagree": 0}, "mean_difference": -0.132, "mean_absolute_difference_as_percent_of_the_mean_size": 12.7, "mean_absolute_difference_in_changes_between_members_as_percent_of_their_mean_size": 8.3}, "LAK against r²SCAN": {"on_each_member's_sign": {"agree": 3, "disagree": 0}, "on_each_pair's_order": {"agree": 3, "disagree": 0}, "mean_difference": -0.0127, "mean_absolute_difference_as_percent_of_the_mean_size": 1.2, "mean_absolute_difference_in_changes_between_members_as_percent_of_their_mean_size": 0.6}, "HSE06 against r²SCAN": {"on_each_member's_sign": {"agree": 2, "disagree": 0}, "on_each_pair's_order": {"agree": 1, "disagree": 0}, "mean_difference": 0.062, "mean_absolute_difference_as_percent_of_the_mean_size": 5.1, "mean_absolute_difference_in_changes_between_members_as_percent_of_their_mean_size": 15.8}}}, {"quantity": "the electrons' optical mass, in free electron masses", "methods_and_checks": ["Plane-wave PAW calculations in VASP 6.6.1 (our patched build) of ordered supercells with the undoped lattice, on r²SCAN's structures (with rVV10 in a layered host), with no spin–orbit coupling. Our own script unfolds their bands onto the host's. The masses missed our check against measured plasma energies: for 10 pairs of host and dopant, HSE06's median error was 32%, and the meta-GGAs' 19 to 34%. In HSE06, Mo in In₂O₃ got no mass, and counts as a miss. P in Ge was within 1%, Sn in In₂O₃ about 10% too light, C in GaAs 45% too heavy, and Nb in SrTiO₃ 65% too light. Two labs' masses for Al in ZnO themselves differ by a factor of 1.8. Between two shapes of cell, for 120 donors and acceptors in r²SCAN, the dopant's effect on the Fermi level differed by a median of 0.006 eV (2% of its depth), and for one in ten by over 0.04 eV (9%). Its effect on the mass differed by under 4% of the mass for nine in ten."], "members": [{"member": "3.12% of the Zn sites (6.6×10²⁰ cm⁻³)", "r²SCAN": 0.456, "TASK": 0.492, "LAK": 0.457}, {"member": "6.25% of the Zn sites (1.3×10²¹ cm⁻³)", "note": "In TASK it mixes so much with the band that its mass is rough.", "HSE06": 0.484, "r²SCAN": 0.52, "TASK": 0.536, "LAK": 0.519}, {"member": "12.5% of the Zn sites (2.6×10²¹ cm⁻³)", "note": "In HSE06, r²SCAN, TASK and LAK its effect on the Fermi level is uncertain. In TASK it mixes so much with the band that its mass is rough.", "HSE06": 0.562, "r²SCAN": 0.623, "TASK": 0.629, "LAK": 0.618}], "agreement": {"margin": 0.04, "all methods": {"on_each_member's_sign": {"agree": 3, "disagree": 0}, "on_each_pair's_order": {"agree": 3, "disagree": 0}}, "TASK against r²SCAN": {"on_each_member's_sign": {"agree": 3, "disagree": 0}, "on_each_pair's_order": {"agree": 3, "disagree": 0}, "mean_difference": 0.0193, "mean_absolute_difference_as_percent_of_the_mean_size": 3.6, "mean_absolute_difference_in_changes_between_members_as_percent_of_their_mean_size": 18.0}, "LAK against r²SCAN": {"on_each_member's_sign": {"agree": 3, "disagree": 0}, "on_each_pair's_order": {"agree": 3, "disagree": 0}, "mean_difference": -0.00167, "mean_absolute_difference_as_percent_of_the_mean_size": 0.4, "mean_absolute_difference_in_changes_between_members_as_percent_of_their_mean_size": 3.6}, "HSE06 against r²SCAN": {"on_each_member's_sign": {"agree": 2, "disagree": 0}, "on_each_pair's_order": {"agree": 1, "disagree": 0}, "mean_difference": -0.0485, "mean_absolute_difference_as_percent_of_the_mean_size": 8.5, "mean_absolute_difference_in_changes_between_members_as_percent_of_their_mean_size": 24.3}}}, {"quantity": "the electrons' optical mass over that of the undoped host's rigid bands with as many, less one, in %", "methods_and_checks": ["Plane-wave PAW calculations in VASP 6.6.1 (our patched build) of ordered supercells with the undoped lattice, on r²SCAN's structures (with rVV10 in a layered host), with no spin–orbit coupling. Our own script unfolds their bands onto the host's. Between two shapes of cell, for 120 donors and acceptors in r²SCAN, the dopant's effect on the Fermi level differed by a median of 0.006 eV (2% of its depth), and for one in ten by over 0.04 eV (9%). Its effect on the mass differed by under 4% of the mass for nine in ten."], "members": [{"member": "3.12% of the Zn sites (6.6×10²⁰ cm⁻³)", "r²SCAN": 4.0, "TASK": 7.0, "LAK": 4.0}, {"member": "6.25% of the Zn sites (1.3×10²¹ cm⁻³)", "note": "In TASK it mixes so much with the band that its mass is rough.", "HSE06": -1.0, "r²SCAN": 3.0, "TASK": 4.0, "LAK": 3.0}, {"member": "12.5% of the Zn sites (2.6×10²¹ cm⁻³)", "note": "In HSE06, r²SCAN, TASK and LAK its effect on the Fermi level is uncertain. In TASK it mixes so much with the band that its mass is rough.", "HSE06": -2.0, "r²SCAN": 4.0, "TASK": 5.0, "LAK": 4.0}], "agreement": {"margin": 8.0, "all methods": {"on_each_member's_sign": {"agree": 0, "disagree": 0, "too_close_to_tell": 3}, "on_each_pair's_order": {"agree": 0, "disagree": 0, "too_close_to_tell": 3}}, "TASK against r²SCAN": {"on_each_member's_sign": {"agree": 0, "disagree": 0, "too_close_to_tell": 3}, "on_each_pair's_order": {"agree": 0, "disagree": 0, "too_close_to_tell": 3}, "mean_difference": 1.67, "mean_absolute_difference_as_percent_of_the_mean_size": null, "mean_absolute_difference_in_changes_between_members_as_percent_of_their_mean_size": null}, "LAK against r²SCAN": {"on_each_member's_sign": {"agree": 0, "disagree": 0, "too_close_to_tell": 3}, "on_each_pair's_order": {"agree": 0, "disagree": 0, "too_close_to_tell": 3}, "mean_difference": 0.0, "mean_absolute_difference_as_percent_of_the_mean_size": null, "mean_absolute_difference_in_changes_between_members_as_percent_of_their_mean_size": null}, "HSE06 against r²SCAN": {"on_each_member's_sign": {"agree": 0, "disagree": 0, "too_close_to_tell": 2}, "on_each_pair's_order": {"agree": 0, "disagree": 0, "too_close_to_tell": 1}, "mean_difference": -5.0, "mean_absolute_difference_as_percent_of_the_mean_size": null, "mean_absolute_difference_in_changes_between_members_as_percent_of_their_mean_size": null}}}, {"quantity": "the rise of the vertical absorption edge with electrons, at the undoped lattice, in eV", "methods_and_checks": ["Plane-wave PAW calculations in VASP 6.6.1 (our patched build) of ordered supercells with the undoped lattice, on r²SCAN's structures (with rVV10 in a layered host), with no spin–orbit coupling. Our own script unfolds their bands onto the host's. None of these functionals has the carriers' dynamical screening, which narrows a real doped crystal's gap, and only the hybrid has part of their exchange. The rise of the absorption edge, or of the Fermi level over the valence edge, missed our check: for 10 donors in oxides and GaN, HSE06's was always above the measured one, by a median of 0.24 eV, or 82%, and the meta-GGAs' by 0.23 to 0.29 eV. It had the right order in 39 of the 41 pairs of one lab's samples that differ by over 0.05 eV."], "members": [{"member": "3.12% of the Zn sites (6.6×10²⁰ cm⁻³)", "r²SCAN": 0.577, "TASK": 0.408, "LAK": 0.568}, {"member": "6.25% of the Zn sites (1.3×10²¹ cm⁻³)", "note": "In TASK it mixes so much with the band that its mass is rough.", "HSE06": 0.717, "r²SCAN": 0.823, "TASK": 0.584, "LAK": 0.819}, {"member": "12.5% of the Zn sites (2.6×10²¹ cm⁻³)", "note": "In HSE06, r²SCAN, TASK and LAK its effect on the Fermi level is uncertain. In TASK it mixes so much with the band that its mass is rough.", "HSE06": 0.976, "r²SCAN": 1.128, "TASK": 0.779, "LAK": 1.134}], "agreement": {"margin": 0.03, "all methods": {"on_each_member's_sign": {"agree": 3, "disagree": 0}, "on_each_pair's_order": {"agree": 3, "disagree": 0}}, "TASK against r²SCAN": {"on_each_member's_sign": {"agree": 3, "disagree": 0}, "on_each_pair's_order": {"agree": 3, "disagree": 0}, "mean_difference": -0.252, "mean_absolute_difference_as_percent_of_the_mean_size": 29.9, "mean_absolute_difference_in_changes_between_members_as_percent_of_their_mean_size": 32.7}, "LAK against r²SCAN": {"on_each_member's_sign": {"agree": 3, "disagree": 0}, "on_each_pair's_order": {"agree": 3, "disagree": 0}, "mean_difference": -0.00233, "mean_absolute_difference_as_percent_of_the_mean_size": 0.8, "mean_absolute_difference_in_changes_between_members_as_percent_of_their_mean_size": 2.7}, "HSE06 against r²SCAN": {"on_each_member's_sign": {"agree": 2, "disagree": 0}, "on_each_pair's_order": {"agree": 1, "disagree": 0}, "mean_difference": -0.129, "mean_absolute_difference_as_percent_of_the_mean_size": 13.2, "mean_absolute_difference_in_changes_between_members_as_percent_of_their_mean_size": 15.1}}}, {"quantity": "the lattice's mean linear strain over the dopants' density, in Å³", "methods_and_checks": ["r²SCAN in VASP 6.6.1 (our patched build): the stress of an ordered supercell, relaxed at the undoped lattice, over the host's stiffness. Against measured lattices, for 17 dopants in Si, Ge, diamond, GaAs, GaSb and two oxides, the median error in the strain over the dopants' density was 0.25 Å³, or 9%, with every sign right, which passed our check. In those oxides, Nb's in SrTiO₃ was 1% too large, and Sn's in In₂O₃ 37% too small. It has no layered host."], "members": [{"member": "3.12% of the Zn sites (6.6×10²⁰ cm⁻³)", "r²SCAN": 3.68}, {"member": "6.25% of the Zn sites (1.3×10²¹ cm⁻³)", "note": "In TASK it mixes so much with the band that its mass is rough.", "r²SCAN": 3.55}, {"member": "12.5% of the Zn sites (2.6×10²¹ cm⁻³)", "note": "In HSE06, r²SCAN, TASK and LAK its effect on the Fermi level is uncertain. In TASK it mixes so much with the band that its mass is rough.", "r²SCAN": 3.55}]}]}